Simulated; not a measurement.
{"title": "First ligand exchange, on hydroxylated monoclinic ZrO₂(-111), with 2.3 terminal OH, 2.3 bridging OH and 2.3 H₂O per nm²: Sn(NMe₂)₄ binds at O–H and loses NMe₂ as HNMe₂", "sort": "first ligand exchange", "process": "Steps of this sort occur in a precursor's half-cycle of atomic layer deposition. These molecules and this surface are one of many combinations that were calculated for comparison, and need not be a working process.", "equation": "O–H* + Sn(NMe₂)₄ → O–Sn(NMe₂)₃* + HNMe₂", "notation": "A star marks what is bound to the surface. NMe₂ is dimethylamido.", "surface": "hydroxylated monoclinic ZrO₂(-111), with 2.3 terminal OH, 2.3 bridging OH and 2.3 H₂O per nm²", "molecules": ["Sn(NMe₂)₄, tetrakis(dimethylamido)tin (TDMASn)", "HNMe₂, dimethylamine"], "series": [{"series": "on several surfaces: Sn(NMe₂)₄ binds at X–H and loses NMe₂ as HNMe₂", "what_changes": "the surface", "here": "hydroxylated monoclinic ZrO₂(-111), with 2.3 terminal OH, 2.3 bridging OH and 2.3 H₂O per nm²"}, {"series": "on hydroxylated monoclinic ZrO₂(-111), with 2.3 terminal OH, 2.3 bridging OH and 2.3 H₂O per nm²: M(NMe₂)₄ binds at O–H and loses NMe₂ as HNMe₂", "what_changes": "the central atom M", "here": "Sn"}], "method": {"slab": "The slab was cut from the bulk crystal, with 3 trilayers, of which the lowest is held. Water was partly split on it, at places that were sought with the learned potential PET-MAD and ranked in r²SCAN+rVV10. Its back has the same ending, which is held too. The cell has r²SCAN+rVV10's own lattice constants. For this record DFT relaxed all but the 54 held atoms of the slab's 144 (Zr₃₆H₂₄O₈₄), in a periodic cell of 11.97 by 12.18 Å at 114° (1.33 nm²) that is 30 Å high.", "dft": "Plane-wave PAW DFT in our DFT code, with a cutoff of 540 eV (around which the plane waves fade out), the Γ point alone, Gaussian smearing of 0.01 eV and a dipole correction. Each gas is one molecule in a box, at the same cutoff. Structures were converged on r²SCAN+rVV10's own forces, to 0.03 eV/Å unless a doubt says otherwise, by our optimiser, in which a learned potential only chooses the next point. Each energy is then a single point with a search for lower electronic states, magnetic ones included. The values in HSE06-D3(BJ), rev-vdW-DF2, RPBE and ωB97M-V are such single points on r²SCAN+rVV10's structures, and not those methods' own minima or saddles. RPBE has no dispersion term, so can put a state that dispersion binds, as it does a large adsorbed molecule, far too high.", "search": "Paths were searched with the potential PET-MAD (PET-MAD-S 1.6, learned from r²SCAN without spin), with D3(BJ) added. From 30 choices of reacting atoms it relaxed 288 poses with the bonds half made, tried to climb from 33 of them to saddles, and drove the bonds from 20 other starts, and found 34 paths, repeats included. The choices were of these sorts: at an OH₂ bonded to one Zr, with that group's own hydrogen; at an OH bonded to one Zr, with that group's own hydrogen; at an OH bonded to two Zr, with that group's own hydrogen; at an OH₂ bonded to one Zr, with the proton of a neighbour, an OH bonded to one Zr; at an OH bonded to two Zr, with the proton of a neighbour, an OH bonded to one Zr; at an OH bonded to one Zr, with the proton of a neighbour, an OH₂ bonded to one Zr; at an OH bonded to one Zr, with the proton of a neighbour, an OH bonded to two Zr; at an OH bonded to one Zr, with that group's own hydrogen, from a start that also touches an OH₂ bonded to one Zr; and 4 more. A second learned potential made 192 further searches for saddles and relaxed 200 poses of the adsorbed gas. The path that is given began as the second potential's proposal. 6 of the lowest paths were then tried in DFT. The record gives one that runs downhill from the gas if there is one, and otherwise the lowest, preferring those without side reactions. Each saddle has a negative curvature in DFT, and was followed down on both sides. A lower path, or another reaction altogether, may exist. Any barrier between the gas and the path's start wasn't searched for in DFT. For the product, DFT also began from a like step's form, with this step's elements put in and relaxed on a learned potential.", "zero_point_terms": "They are harmonic, from the vibrations of 20 atoms at and around the reacting bonds, with all the others held. Each is for r²SCAN+rVV10's own states, and needn't suit a method whose value is between others. None is given for a value whose free molecule isn't wholly among those atoms.", "warnings": "The optimiser's points go through the program's interface for dynamics, which can warn of a trajectory's energy whenever the search jumps to an unrelated structure. A real change of electronic state at a given structure shows against its single point, and is then listed as a doubt."}, "known_errors": ["This sort of step missed our check against measurements. Against 4 measured apparent activation energies, of silanes with silica's OH and of water with Al–CH₃, with zero-point terms added, r²SCAN+rVV10 was off by 0.27 eV on average (31% of their mean size), and too low in 2. On the same structures the error was 0.26 eV (30%) in HSE06-D3(BJ), 0.28 eV (33%) in rev-vdW-DF2, 0.48 eV (56%) in RPBE. Of 5 differences over 0.3 eV between those cases, r²SCAN+rVV10 had the right sign in 3, and was off by 0.45 eV (55%) on average. One reference was measured in supercritical CO₂, and one is our slope through two measured rates. No barrier of a metal precursor, or on a nitride, was checked. As a rough test of energies, one molecule's ligand exchanges in r²SCAN+rVV10 released this share of a whole cycle's measured heat, which includes the film's condensation: 72% for Al₂O₃.", "In 97 random steps of this kind, searched with one potential, a second search with twice the tries found a path more than 0.1 eV lower, or one with no barrier, in 16, where barriers averaged 0.9 eV. Three slower ones hadn't ended, and neither search can find a mechanism that wasn't among its routes.", "On our structures, mostly of non-metals, VASP's single points repeated 133 of r²SCAN+rVV10's barriers to 0.008 eV on average (1% of their mean size), and 159 reaction energies to 0.012 eV (1%). A finer k-mesh moved such values by under 0.01 eV on average (under 1%), and by 0.17 eV at most.", "Energies are electronic ones, extrapolated to no smearing, with no zero-point, thermal or entropy terms and no spin–orbit coupling. They hold for this slab and coverage, and the slab's size wasn't varied for this case."], "doubts": ["Some of these results are doubtful; see the notes after them."], "reacting_bonds": {"site_and_mechanism": "at an OH bonded to one Zr, with the proton of a neighbour, an OH bonded to two Zr", "bonds_to_form": ["H128–N156", "Sn145–O132"], "bonds_to_break": ["O126–H128"], "bonds_free_to_break_or_stay": ["Sn145–N156"]}, "outcome": "One saddle was found on the path. The path's largest rise is from the path's end to the products apart.", "values": [{"quantity": "barrier", "definition": "The energy of the saddle less that of the path's start.", "eV": {"r²SCAN+rVV10": 0.07, "HSE06-D3(BJ)": 0.11, "rev-vdW-DF2": 0.06, "RPBE": 0.12, "ωB97M-V": 0.15}, "agreement": "The slab's 4 methods with dispersion span 0.09 eV.", "zero_point_term_to_add_eV": {"r²SCAN+rVV10": -0.08}}, {"quantity": "saddle's energy from the gas", "definition": "The energy of the saddle less that of the reactants apart. It's negative where the saddle lies below the gas's level.", "eV": {"r²SCAN+rVV10": -1.32, "HSE06-D3(BJ)": -1.34, "rev-vdW-DF2": -1.02, "RPBE": 0.98, "ωB97M-V": -1.08}, "agreement": "The slab's 4 methods with dispersion agree on the sign, and span 0.32 eV, or 24% of r²SCAN+rVV10's value. RPBE, without dispersion, has the opposite sign to r²SCAN+rVV10."}, {"quantity": "reverse barrier", "definition": "The energy of the saddle less that of the path's end.", "eV": {"r²SCAN+rVV10": 0.1, "HSE06-D3(BJ)": 0.1, "rev-vdW-DF2": 0.12, "RPBE": 0.17, "ωB97M-V": 0.19}, "agreement": "The slab's 4 methods with dispersion span 0.09 eV.", "zero_point_term_to_add_eV": {"r²SCAN+rVV10": -0.14}}, {"quantity": "largest rise", "definition": "Each method's own largest rise from one state to a later one, between the reactants and the products, among the states that it calculated. In r²SCAN+rVV10 it's from the path's end to the products apart.", "eV": {"r²SCAN+rVV10": 1.07, "HSE06-D3(BJ)": 0.91, "rev-vdW-DF2": 0.9, "RPBE": 0.98, "ωB97M-V": 1.05}, "agreement": "The slab's 4 methods with dispersion span 0.17 eV, or 16% of r²SCAN+rVV10's value.", "zero_point_term_to_add_eV": {"r²SCAN+rVV10": -0.11}}, {"quantity": "adsorption energy", "definition": "The energy of the path's start less that of the reactants apart. It's negative where the gas binds, before it reacts. Only places near the reacting sites were searched.", "eV": {"r²SCAN+rVV10": -1.39, "HSE06-D3(BJ)": -1.45, "rev-vdW-DF2": -1.08, "RPBE": 0.87, "ωB97M-V": -1.23}, "agreement": "The slab's 4 methods with dispersion agree on the sign, and span 0.37 eV, or 27% of r²SCAN+rVV10's value. RPBE, without dispersion, has the opposite sign to r²SCAN+rVV10."}, {"quantity": "reaction energy", "definition": "The energy of the products apart less that of the reactants apart. It's negative where the step releases energy. The surface after was relaxed from this path's end, and may not be in its lowest form.", "eV": {"r²SCAN+rVV10": -0.36, "HSE06-D3(BJ)": -0.54, "rev-vdW-DF2": -0.25, "RPBE": 0.68, "ωB97M-V": -0.22}, "agreement": "The slab's 4 methods with dispersion agree on the sign, and span 0.32 eV, or 89% of r²SCAN+rVV10's value. RPBE, without dispersion, has the opposite sign to r²SCAN+rVV10."}, {"quantity": "reaction energy to the lowest product found", "definition": "The same equation's energy, to the lowest product found, which DFT relaxed from a form that this or a like step had reached. This case's series take this value. In it O120 is bonded to Sn145, Zr114, Zr105 and Zr117; O135 is bonded to H136, Sn145 and Zr114; Sn145 is bonded to N165, O135, N174, N156, O120 and O126.", "eV": {"r²SCAN+rVV10": -2.44, "HSE06-D3(BJ)": -2.5, "rev-vdW-DF2": -1.97, "RPBE": 0.05, "ωB97M-V": -2.41}, "agreement": "The slab's 4 methods with dispersion agree on the sign, and span 0.53 eV, or 22% of r²SCAN+rVV10's value. RPBE, without dispersion, has the opposite sign to r²SCAN+rVV10."}, {"quantity": "reaction energy before anything leaves", "definition": "The energy of the path's end less that of the reactants apart.", "eV": {"r²SCAN+rVV10": -1.42, "HSE06-D3(BJ)": -1.44, "rev-vdW-DF2": -1.14, "RPBE": 0.82, "ωB97M-V": -1.27}, "agreement": "The slab's 4 methods with dispersion agree on the sign, and span 0.30 eV, or 21% of r²SCAN+rVV10's value. RPBE, without dispersion, has the opposite sign to r²SCAN+rVV10."}, {"quantity": "desorption energy of what leaves", "definition": "The energy of the products apart less that of the path's end. It includes the surface's relaxation afterwards, and no barrier to it was searched for.", "eV": {"r²SCAN+rVV10": 1.07, "HSE06-D3(BJ)": 0.9, "rev-vdW-DF2": 0.9, "RPBE": -0.14, "ωB97M-V": 1.05}, "agreement": "The slab's 4 methods with dispersion agree on the sign, and span 0.17 eV, or 16% of r²SCAN+rVV10's value. RPBE, without dispersion, has the opposite sign to r²SCAN+rVV10.", "zero_point_term_to_add_eV": {"r²SCAN+rVV10": -0.11}}], "rate_constants": {"about": "log₁₀ of rates in s⁻¹ over one saddle at one site, by harmonic transition-state theory. Each takes its method's energies, and r²SCAN+rVV10's quantum vibrations of the atoms that the zero-point terms cover, with those under 50 cm⁻¹ raised to that. The spread is that of the methods with dispersion. It isn't the whole error, since tunnelling, other paths, anharmonic motion and the other atoms' entropy are left out. None is given where a barrier is too low for the theory, or from a molecule that the method binds by under 3kT. They haven't been checked against measurements, and aren't rates of growth or etching.", "tables": [{"of": "From the path's start over the saddle. The molecule can desorb instead, so this doesn't rank gases by how readily they react. The products lie above this saddle, so the whole step can be far slower.", "rates": [{"celsius": 100, "log10_per_second": {"r²SCAN+rVV10": null, "HSE06-D3(BJ)": null, "rev-vdW-DF2": null, "RPBE": null, "ωB97M-V": 11.7}}, {"celsius": 200, "log10_per_second": {"r²SCAN+rVV10": null, "HSE06-D3(BJ)": null, "rev-vdW-DF2": null, "RPBE": null, "ωB97M-V": 11.9}}, {"celsius": 300, "log10_per_second": {"r²SCAN+rVV10": null, "HSE06-D3(BJ)": null, "rev-vdW-DF2": null, "RPBE": null, "ωB97M-V": 12.1}}, {"celsius": 400, "log10_per_second": {"r²SCAN+rVV10": null, "HSE06-D3(BJ)": null, "rev-vdW-DF2": null, "RPBE": null, "ωB97M-V": 12.2}}]}, {"of": "Backwards from the path's end over the saddle. The molecule can desorb instead, so this doesn't rank gases by how readily they react.", "rates": [{"celsius": 100, "log10_per_second": {"r²SCAN+rVV10": null, "HSE06-D3(BJ)": null, "rev-vdW-DF2": null, "RPBE": null, "ωB97M-V": 12.0}}]}]}, "notes": ["In the potential, 1 of the 34 paths that were found reached the product with no saddle."], "states": {"about": "All of these are r²SCAN+rVV10's, unless a key names another method. An atom's number is its place in the cell, and a bonded neighbour is any atom within about 1.3 times the sum of the covalent radii, which at a saddle can be a mere contact. Energies count from the surface before the step, with any arriving gas far away. An imaginary wavenumber is from DFT's curvature along a direction that the optimiser's model gave, so its size is a lower limit. Stiff vibrations are the harmonic ones above 1300 cm⁻¹, of the atoms around the reacting bonds alone. A slab's gap and edges are those of the whole thin slab at its k-points, surface states and underside included, so they aren't the material's own. Where a molecule has no bound empty level, its LUMO is a state of its box. The dipole is the whole cell's, and is positive where its positive end is on top.", "in_order": [{"state": "the surface before the step", "is": "a minimum", "lengths_Å": {"O126–H128": 0.97}, "stiff_vibrations_per_cm": [3583, 3823], "bonded_neighbours_Å": {"O126": "H128 0.97, Zr117 2.18, Zr100 2.23", "H128": "O126 0.97", "O132": "H143 0.96, Zr104 2.11"}, "bader_charges_e": {"O126": -1.31, "H128": 0.6, "O132": -1.26}, "gap_eV": {"r²SCAN+rVV10": 4.49, "HSE06-D3(BJ)": 5.59}, "band_edges_from_the_vacuum_eV": {"r²SCAN+rVV10": {"highest_filled": -6.65, "lowest_empty": -2.16}, "HSE06-D3(BJ)": {"highest_filled": -7.36, "lowest_empty": -1.77}}, "dipole_e_Å": 0.0}, {"state": "the arriving gas", "is": "a molecule of SnC₈H₂₄N₄", "lengths_Å": {"Sn145–N156": 2.03}, "bonded_neighbours_Å": {"Sn145": "N147 2.03, N165 2.03, N174 2.03, N156 2.03", "N156": "C157 1.45, C155 1.45, Sn145 2.03"}, "bader_charges_e": {"Sn145": 2.14, "N156": -1.23}, "homo_lumo_gap_eV": {"r²SCAN+rVV10": 3.89, "HSE06-D3(BJ)": 4.82}}, {"state": "the path's start", "is": "a minimum", "energy_eV": -1.39, "lengths_Å": {"H128–N156": 1.67, "Sn145–O132": 2.18, "O126–H128": 1.02, "Sn145–N156": 2.08}, "bonded_neighbours_Å": {"O126": "H128 1.02, Zr117 2.15, Zr100 2.18", "H128": "O126 1.02", "O132": "H143 0.98, Sn145 2.18, Zr104 2.20", "Sn145": "N156 2.08, N165 2.09, N147 2.11, N174 2.13, O132 2.18", "N156": "C155 1.46, C157 1.46, Sn145 2.08"}, "bader_charges_e": {"O126": -1.34, "H128": 0.61, "O132": -1.3, "Sn145": 2.24, "N156": -1.2, "sum over the atoms from the gas": 0.13}, "gap_eV": {"r²SCAN+rVV10": 2.7, "HSE06-D3(BJ)": 3.73}, "dipole_e_Å": 0.29}, {"state": "the saddle", "is": "a saddle", "energy_eV": -1.32, "lengths_Å": {"H128–N156": 1.29, "Sn145–O132": 2.14, "O126–H128": 1.21, "Sn145–N156": 2.14}, "angles_deg": {"O126–H128–N156": 163, "Sn145–N156–H128": 118, "N156–Sn145–O132": 87}, "imaginary_wavenumber_per_cm": 671, "bonded_neighbours_Å": {"O126": "H128 1.21, Zr117 2.10, Zr100 2.13", "H128": "O126 1.21, N156 1.29", "O132": "H143 0.98, Sn145 2.14, Zr104 2.23", "Sn145": "N165 2.10, N147 2.10, N174 2.12, N156 2.14, O132 2.14", "N156": "H128 1.29, C155 1.47, C157 1.48, Sn145 2.14"}, "bader_charges_e": {"O126": -1.31, "H128": 0.57, "O132": -1.3, "Sn145": 2.24, "N156": -1.18}, "gap_eV": {"r²SCAN+rVV10": 3.03, "HSE06-D3(BJ)": 4.07}, "dipole_e_Å": 0.52}, {"state": "the path's end", "is": "a minimum", "energy_eV": -1.42, "lengths_Å": {"H128–N156": 1.06, "Sn145–O132": 2.11, "O126–H128": 1.67, "Sn145–N156": 2.19}, "bonded_neighbours_Å": {"O126": "Zr117 2.05, Zr100 2.06", "H128": "N156 1.06", "O132": "H143 0.99, Sn145 2.11, Zr104 2.26", "Sn145": "N147 2.09, N165 2.09, N174 2.11, N156 2.19, O132 2.11", "N156": "H128 1.06, C155 1.48, C157 1.48, Sn145 2.19"}, "bader_charges_e": {"O126": -1.3, "H128": 0.51, "O132": -1.31, "Sn145": 2.24, "N156": -1.16}, "gap_eV": {"r²SCAN+rVV10": 3.35, "HSE06-D3(BJ)": 4.37}, "dipole_e_Å": 0.73}, {"state": "the surface after the step", "is": "a minimum", "lengths_Å": {"Sn145–O132": 1.98}, "stiff_vibrations_per_cm": [1352, 2443], "bonded_neighbours_Å": {"O126": "Zr100 2.01, Zr117 2.02", "O132": "H143 1.04, Sn145 1.98, Zr104 2.24", "Sn145": "O132 1.98, N165 2.02, N147 2.04, N174 2.06"}, "bader_charges_e": {"O126": -1.26, "O132": -1.31, "Sn145": 2.17}, "gap_eV": {"r²SCAN+rVV10": 3.27, "HSE06-D3(BJ)": 4.31}, "band_edges_from_the_vacuum_eV": {"r²SCAN+rVV10": {"highest_filled": -4.89, "lowest_empty": -1.63}, "HSE06-D3(BJ)": {"highest_filled": -5.55, "lowest_empty": -1.24}}, "dipole_e_Å": 0.7}, {"state": "the leaving gas", "is": "a molecule of C₂H₇N", "lengths_Å": {"H128–N156": 1.01}, "bonded_neighbours_Å": {"H128": "N156 1.01", "N156": "H128 1.01, C155 1.45, C157 1.45"}, "bader_charges_e": {"H128": 0.34, "N156": -1.03}, "homo_lumo_gap_eV": {"r²SCAN+rVV10": 5.15, "HSE06-D3(BJ)": 5.61}}]}, "structures": {"about": "Positions in Å of the reacting groups and the atoms that hold them, with the vacuum along +z. The slab is periodic in its plane, so two bonded atoms may be printed a cell apart. The minima and saddles are r²SCAN+rVV10's.", "the path's start": "Zr100 2.16 9.18 14.59; Zr104 2.68 13.16 14.87; Zr117 -0.59 10.98 15.18; O126 1.02 10.04 16.23; H128 1.43 10.48 17.06; O132 2.88 13.01 17.06; H143 3.83 12.83 16.94; Sn145 2.70 12.54 19.18; C146 2.27 15.51 18.89; N147 1.51 14.28 19.15; C148 0.59 14.48 20.27; H149 2.90 15.81 19.73; H150 1.57 16.34 18.69; H151 2.88 15.39 18.00; H152 0.08 13.55 20.52; H153 -0.17 15.22 19.97; H154 1.08 14.86 21.17; C155 0.41 10.62 19.20; N156 1.76 10.75 18.67; C157 2.56 9.53 18.85; H158 -0.18 11.51 18.95; H159 0.36 10.48 20.28; H160 -0.08 9.75 18.73; H161 2.06 8.70 18.33; H162 3.54 9.66 18.39; H163 2.68 9.23 19.90; C164 3.13 13.48 22.04; N165 2.58 12.39 21.26; C166 2.55 11.18 22.04; H167 4.12 13.25 22.47; H168 3.25 14.38 21.43; H169 2.47 13.75 22.88; H170 3.56 10.85 22.38; H171 2.11 10.36 21.48; H172 1.95 11.32 22.95; C173 5.47 13.74 18.91; N174 4.82 12.43 19.01; C175 5.43 11.69 20.12; H176 4.99 14.35 18.13; H177 6.52 13.62 18.63; H178 5.43 14.31 19.85; H179 6.50 11.54 19.93; H180 4.97 10.70 20.21; H181 5.33 12.20 21.09", "the saddle": "Zr100 2.14 9.20 14.62; Zr104 2.68 13.16 14.86; Zr117 -0.57 10.97 15.19; O126 1.03 10.06 16.22; H128 1.45 10.49 17.27; O132 2.87 12.92 17.06; H143 3.83 12.78 16.92; Sn145 2.67 12.44 19.14; C146 2.28 15.42 18.92; N147 1.52 14.19 19.18; C148 0.58 14.39 20.28; H149 2.92 15.71 19.76; H150 1.59 16.25 18.73; H151 2.89 15.31 18.02; H152 0.09 13.46 20.55; H153 -0.19 15.11 19.97; H154 1.06 14.79 21.18; C155 0.35 10.52 19.10; N156 1.70 10.64 18.52; C157 2.53 9.44 18.76; H158 -0.27 11.35 18.74; H159 0.34 10.54 20.19; H160 -0.11 9.58 18.77; H161 2.02 8.56 18.34; H162 3.48 9.55 18.24; H163 2.71 9.24 19.82; C164 2.99 13.21 22.01; N165 2.45 12.14 21.20; C166 2.41 10.92 21.97; H167 3.96 12.94 22.47; H168 3.16 14.11 21.41; H169 2.32 13.48 22.83; H170 3.41 10.56 22.27; H171 1.92 10.11 21.43; H172 1.84 11.07 22.90; C173 5.46 13.62 18.95; N174 4.79 12.32 19.06; C175 5.37 11.55 20.16; H176 4.98 14.23 18.19; H177 6.50 13.48 18.65; H178 5.44 14.18 19.89; H179 6.43 11.38 19.96; H180 4.89 10.57 20.23; H181 5.28 12.05 21.13", "the path's end": "Zr100 2.11 9.22 14.65; Zr104 2.68 13.17 14.85; Zr117 -0.55 10.96 15.20; O126 1.00 10.03 16.18; H128 1.63 10.78 17.54; O132 2.90 12.97 17.09; H143 3.86 12.82 16.90; Sn145 2.81 12.63 19.17; C146 2.33 15.58 18.87; N147 1.61 14.34 19.21; C148 0.71 14.57 20.33; H149 2.98 15.93 19.69; H150 1.61 16.38 18.67; H151 2.92 15.45 17.97; H152 0.28 13.63 20.68; H153 -0.11 15.22 20.00; H154 1.19 15.05 21.19; C155 0.46 10.64 19.17; N156 1.81 10.77 18.58; C157 2.65 9.57 18.77; H158 -0.16 11.47 18.82; H159 0.50 10.67 20.25; H160 0.01 9.70 18.84; H161 2.11 8.70 18.37; H162 3.57 9.69 18.19; H163 2.88 9.41 19.82; C164 3.09 13.32 22.03; N165 2.56 12.25 21.22; C166 2.58 11.02 21.97; H167 4.07 13.07 22.49; H168 3.24 14.24 21.45; H169 2.41 13.57 22.86; H170 3.60 10.67 22.23; H171 2.09 10.21 21.44; H172 2.05 11.15 22.92; C173 5.53 13.89 18.92; N174 4.91 12.57 19.05; C175 5.55 11.83 20.13; H176 5.03 14.48 18.14; H177 6.58 13.78 18.62; H178 5.49 14.47 19.85; H179 6.61 11.69 19.90; H180 5.11 10.83 20.23; H181 5.49 12.33 21.11"}, "notes_on_the_results": {"doubts": ["Another proposed path, which might be lower, came to nothing in DFT. The path has a hump, at which no saddle was found.", "One of the potential's lowest adsorbed complexes reacted as DFT relaxed it, by this step or another, so there may be a way with no barrier, or a deeper well before the saddle.", "This path's product lies 2.1 eV above the lowest that was found in r²SCAN+rVV10, so the rise to it is this path's alone, and the step's may be far lower."]}, "run_times": ["search for the step's paths with the learned potential PET-MAD and D3(BJ) (181 atoms): 12,614 s on 16 vCPUs (AMD EPYC).", "first guesses at the step's saddles with the learned potential PET-MAD and D3(BJ) (181 atoms): 1,254 s on 16 vCPUs (AMD EPYC).", "searches for saddles and their ends with a learned potential, and not DFT, 3 runs (181 atoms): 38 to 403 s each on one shared H100.", "turning groups about their bonds, with no energies: 6 s on 4 vCPUs (AMD EPYC).", "relaxations with a learned potential, and not DFT, 2 runs (171 to 181 atoms): 37 to 70 s each on one shared H100.", "checks of the proposed structures with the learned potential PET-MAD and D3(BJ), 2 runs (181 atoms): 105 to 675 s each on 8 vCPUs (AMD EPYC, Intel Xeon).", "r²SCAN+rVV10 relaxation in our DFT code, with the learned potential PET-MAD choosing the steps, 11 runs (144 to 181 atoms): 65 to 536 s each on 16 vCPUs (AMD EPYC, Intel Xeon, Intel Xeon 6975P-C).", "r²SCAN+rVV10 single point in our DFT code, with a search for lower electronic states, 14 runs (144 to 181 atoms): 116 to 583 s each on 16 vCPUs (AMD EPYC, AMD EPYC 9755, Intel Xeon).", "r²SCAN+rVV10 relaxation of a molecule in our DFT code, with the learned potential PET-MAD choosing the steps (37 atoms): 37 s on 16 vCPUs (AMD EPYC).", "r²SCAN+rVV10 single point of a molecule in our DFT code, with a search for lower electronic states (37 atoms): 30 s on 16 vCPUs (AMD EPYC).", "r²SCAN+rVV10 search for saddles and their ends in our DFT code, with the learned potential PET-MAD choosing the steps (181 atoms): 8,779 s on 16 vCPUs (Intel Xeon).", "search for the lowest product with the learned potential PET-MAD and D3(BJ) (181 atoms): 1,391 s on 16 vCPUs (AMD EPYC).", "relaxations with the learned potential PET-MAD and D3(BJ) (171 atoms): 209 s on 16 vCPUs (Intel Xeon).", "r²SCAN+rVV10 relaxation of a molecule in our DFT code, with the learned potential PET-MAD choosing the steps, 2 runs (10 atoms): 21 to 42 s each on 8 vCPUs (AMD EPYC, Intel Xeon).", "r²SCAN+rVV10 single point of a molecule in our DFT code, with a search for lower electronic states, 2 runs (10 atoms): 19 to 43 s each on 8 vCPUs (AMD EPYC, Intel Xeon).", "rev-vdW-DF2 single point in our DFT code, with a search for lower electronic states, 2 runs (144 to 171 atoms): 120 to 130 s each on 16 vCPUs (AMD EPYC 9755, Intel Xeon).", "RPBE single point in our DFT code, with a search for lower electronic states, 2 runs (144 to 171 atoms): 102 to 139 s each on 16 vCPUs (AMD EPYC 9755, Intel Xeon).", "HSE06-D3(BJ) single point in our DFT code, with a search for lower electronic states, 2 runs (144 to 171 atoms): 19 to 29 s each on one H100.", "ωB97M-V single point in our DFT code, with a search for lower electronic states, 2 runs (144 to 171 atoms): 51 to 52 s each on one H100.", "rev-vdW-DF2 single point of a molecule in our DFT code, with a search for lower electronic states (37 atoms): 29 s on 16 vCPUs (AMD EPYC).", "RPBE single point of a molecule in our DFT code, with a search for lower electronic states (37 atoms): 18 s on 16 vCPUs (AMD EPYC).", "HSE06-D3(BJ) single point of a molecule in our DFT code, with a search for lower electronic states (37 atoms): 10 s on one H200.", "ωB97M-V single point of a molecule in our DFT code, with a search for lower electronic states (37 atoms): 23 s on one H200.", "rev-vdW-DF2 single point of a molecule in our DFT code, with a search for lower electronic states (10 atoms): 22 s on 8 vCPUs (AMD EPYC 9755).", "RPBE single point of a molecule in our DFT code, with a search for lower electronic states (10 atoms): 10 s on 8 vCPUs (AMD EPYC 9755).", "HSE06-D3(BJ) single point of a molecule in our DFT code, with a search for lower electronic states (10 atoms): 24 s on 8 vCPUs (AMD EPYC 9755).", "ωB97M-V single point of a molecule in our DFT code, with a search for lower electronic states (10 atoms): 101 s on 8 vCPUs (AMD EPYC 9755).", "rev-vdW-DF2 single points on 4 structures in our DFT code, with a search for lower electronic states (181 atoms): 482 s on 16 vCPUs (AMD EPYC 9755).", "RPBE single points on 4 structures in our DFT code, with a search for lower electronic states (181 atoms): 595 s on 16 vCPUs (Intel Xeon).", "HSE06-D3(BJ) single points on 4 structures in our DFT code, with a search for lower electronic states (181 atoms): 96 s on one H100.", "ωB97M-V single points on 4 structures in our DFT code, with a search for lower electronic states (181 atoms): 207 s on one H100.", "r²SCAN+rVV10 force constants by finite differences in our DFT code, 6 runs (37 to 181 atoms): 574 to 3,060 s each on 16 vCPUs (AMD EPYC, Intel Xeon).", "r²SCAN+rVV10 force constants by finite differences in our DFT code (10 atoms): 377 s on 8 vCPUs (AMD EPYC 9755)."]}